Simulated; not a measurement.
{"formula": "Co2PdSe4", "space_group": "C2/m", "property": "optical response and colour of a metal", "method": {"name": "r²SCAN", "program": "dft", "known_error": "In our tests on 21 metals, its reflectance near 633 nm missed the measured one by 4 percentage points in the median, but by 19 to 28 in copper, TiN and AuAl₂, and in an earlier test by 38 in VN."}, "notes": ["The spectrum is that of independent particles, without local fields or spin–orbit coupling. The free electrons' damping isn't calculated, but taken as 0.1 eV. The transitions between bands are smeared by 0.1 eV, and their lifetimes, which would smooth peaks and dips, are left out.", "A reflectance is a flat surface's at normal incidence, and the colour is that of its mirror reflection in daylight. They and ε are means over polarisations. The film is free-standing and has that mean ε, and the sunlight is AM1.5G. The sphere is far smaller than the wavelength, and a value for a range is a mean over photon energy.", "The lowest plasmon is taken as the first energy at which ε₁ rises through zero with an ε₂ under 2, or under 5 if that zero is sharp. The strongest peak of energy loss can lie far higher. Over 8 eV ε₁ often grazes zero, so the plasmon can be many eV wide, and another zero could have counted. Its energy hasn't been tested against measurement."], "caution": "The crystal's structure or ground state is in some doubt; see the notes after the results.", "values": {"unscreened_plasma_energy_of_free_electrons_eV": 3.35, "least_unscreened_plasma_energy_over_polarisations_eV": 2.29, "polarisation_of_plasmon_and_onset": "in the direction in which the crystal conducts best", "lowest_plasmon_eV": 20.83, "interband_onset_eV": null, "reflectance_percent": {"450 nm": 46, "550 nm": 51, "633 nm": 54, "650 nm": 55}, "permittivity_at_633_nm": {"ε1": -2.2, "ε2": 18}, "interband_ε2": {"0.5 eV": 26, "0.75 eV": 25, "1 eV": 30, "1.25 eV": 27, "1.5 eV": 23, "2 eV": 17, "3 eV": 10, "5 eV": 6.0}, "plasmonic_quality_−ε1/ε2_at_633_nm": 0.12, "colour_CIELAB": {"L*": 77, "a*": 1, "b*": 5, "C*": 5}, "sunlight_absorbed_by_an_opaque_piece_percent": 46, "daylight_through_a_10_nm_film_percent": 29, "width_of_hyperbolic_range_eV": 0.0, "absorption_of_a_small_sphere_in_water_um2_per_um3": {"400 to 700 nm": 20, "700 to 1350 nm": 5.7}, "mean_interband_ε2_from_800_to_2500_nm": 26}, "structure": {"cell": {"a": 12.763, "b": 3.562, "c": 6.139, "beta": 117.26}, "sites": [["Co", "4i", 0.2594, 0, 0.2766], ["Pd", "2a", 0, 0, 0], ["Se", "4i", 0.1347, 0, 0.469], ["Se", "4i", 0.3525, 0, 0.0116]], "relaxed_in": "r²SCAN", "starting_structure": "a calculated one from the Alexandria database"}, "ground_state": {"method": "r²SCAN", "program": "dft", "energy_above_hull_meV_per_atom": 52, "magnetic_order": "none"}, "notes_on_the_results": {"notes": ["The free electrons' plasma energy is 3.35 eV (3.9 at 13° from a, 3.6 along b and 2.3 at 14° from c). The plasmon is given for light polarised in the direction in which the crystal conducts best. That polarisation's ε₁ first rises through zero at 2.37 eV, but with an ε₂ of 10 that is too damped to count as a plasmon. The lowest zero that is sharp, or has little loss, is the plasmon at 20.83 eV.", "Up to 8 eV, the mean ε₂ of the transitions between bands has a local peak of 30 at 1.0 eV. For light polarised in the direction in which the crystal conducts best, the ε₂ of the transitions between bands is already over 1 at 0.3 eV, the lowest energy that is looked at, so no onset is given. A clear window, in which it stays under 1 just above the plasmon, is looked for only where the plasmon lies under 5 eV.", "At 633 nm, depending on the polarisation, the reflectance runs from 52 to 59%, a contrast of 8 points by the unrounded values.", "The absorption of a small sphere of it in water has no strong, clear peak between 0.5 and 5 eV, but rises to 66 μm² per μm³ by 5 eV. The sphere's plasmon needs ε₁ near −3.5 and a small ε₂.", "From 2.79 eV to 5.87 eV, ε₁ is negative for one polarisation and positive for another, and that is the widest of several such stretches. But to count as hyperbolic it has to be larger in size than ε₂ in both, and no such range is 0.05 eV wide. Within that stretch it comes nearest at 3.90 eV, where ε is −1.5 + 6.8i along b and 1.8 + 7.8i at 3° from a.", "The remaining notes are on the crystal's structure and ground state.", "Another structure of this formula, one from Alexandria in space group Fd-3m, lies 44 meV per atom below the crystal."]}, "run_times": {"this_property": ["r²SCAN single point with independent-particle optics (7 atoms, 480 k-points, 240-point k-mesh for the optics, 111 bands, k·p interpolation between the k-points): 57 s on 4 vCPUs (AMD EPYC)."]}}